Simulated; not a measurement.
{"subject": "A step of wet etching: the Ge–H bond of GeH₂(GeH₃)–H, attacked in water by F⁻ with NH₄⁺, with 3 further water molecules", "context": "The cluster is a free molecule that stands for one site of germanium, with no lattice to hold it. The etchant is met in ammonium fluoride. Clusters and etchants are crossed systematically, so this needn't be a workable etch, and one step's rate isn't a film's etch rate.", "cluster_smiles": "[GeH3][GeH2:1][H:2]", "etchant_smiles": "[F-:3].[NH4+]", "numbered_atoms": "1 is the centre, 2 leaves it, and 3 or an atom like it attacks. Protons on N, O, S and halogens are free to move, so the names are of the starting forms.", "total_charge": 0, "method": {"search": "A learned potential (OrbMol-v2), with a correction for the solvent that we fitted to DFT, searched at random for the complexes, intermediates and saddles, with protons passing directly or by way of the other molecules. It kept only paths on which the named etchant breaks the named bond, though a water may bind the centre too, and which leave the cluster's other bonds whole. So an attack by another of the molecules, on another bond or on a capping group may be faster. Most of that search ran on a quicker network that we taught to copy the potential, which then refined the lowest. All structures are closed shells, so no path by way of radicals, or of the solid's own electrons and holes, was searched.", "structures_and_vibrations": "B3LYP-D4 in PySCF, in a C-PCM continuum of water with SMD's radii (but at least 2 Å for metals), then converged the lowest candidates, followed each saddle downhill to both its ends by relaxations in short steps, and gave the vibrations, by differences of its forces. Its basis is def2-SVP on H to F, and def2-TZVP on heavier atoms without the main groups' f functions, with diffuse functions on N, chalcogens and halogens. Every structure, vibration and energy here is from DFT or beyond. ", "energies": "Final energies are single points by PySCF, in the def2-TZVPD basis with density fitting, in SMD's continuum of water at 25 °C, with SMD18's radii for Br and I and at least 2 Å for each metal. Elements past Kr have def2's scalar-relativistic core potentials, and there is no other relativity, no spin–orbit coupling and no counterpoise correction. The second continuum is C-PCM, with 1.2 times the van der Waals radii (1.32 Å for H, and at least 2.4 Å for metals) and no surface tensions. The values in a vacuum are on the same structures. There most ions with two or more negative charges don't bind their last electrons, which only the basis holds in. CCSD(T) is a composite estimate of its basis limit in a vacuum, with ωB97M-V's solvation energy added: Hartree–Fock in quadruple zeta, MP2's correlation extrapolated from triple and quadruple zeta (both by PySCF), and Psi4's DLPNO-CCSD(T) less its local MP2 in triple zeta, with its normal cut-offs, but for a tight one on pairs and looser ones on triples. The bases are jun-cc-pV(n+d)Z for H, B to F and Al to Cl, cc-pwCVnZ for the d block, and aug-cc-pwCVnZ less its highest diffuse shell for the heavier p block, with core potentials from Cu on. The d block's outer cores and the heavier p block's d shells are correlated, and other cores are frozen. On 14 small reactions of ours, the local approximation was 0.014 eV (0.6% of their mean size) from canonical CCSD(T) on average, and at most 0.04 eV (3%), and bound every complex a little too weakly.", "charges_and_bond_orders": "Charges, Wiberg's bond orders (both in intrinsic atomic orbitals) and frontier levels are ωB97M-V's in SMD. Atoms are numbered by their lines in that point's own structure, and angles are in degrees.", "free_energies": "A free energy adds to each method's energy the zero-point and thermal terms of a rigid rotor and harmonic oscillator, with Grimme's free-rotor entropy for soft modes, at 1 mol/L. Each state is the lowest arrangement that was found for it, with no symmetry number or entropy of conformers, so values are for one bond. Changes of conformer and of hydrogen bonds, the moves of protons away from an intermediate's centre or within the reactants' and products' complexes, and a metal's uptake of water are all taken to be fast.", "barriers_and_rates": "The barrier is the largest rise in free energy along the path, from the separate reactants, their complex, or any intermediate that is reached before that rise's top. B3LYP-D4, with estimated thermal terms, judges which minima off the path are so reached. But where such a minimum seemed deep enough to raise the barrier, and its way in lay within about 30 kJ/mol of that top, ωB97M-V at 25 °C settles it for all methods. Every method's barrier is along the path that is lowest by ωB97M-V, which needn't be its own lowest. Rates are Eyring's, with no tunnelling or recrossing. The continuum is that of pure water at 25 °C at every temperature, which is a rough stand-in for a hot or concentrated bath, and its own entropy is counted in the energy. Bringing molecules together costs a gas's entropy here, so a barrier from the separate reactants probably grows too fast with temperature, by roughly 15 kJ/mol in 100 K, and these rates give no reliable activation energy."}, "known_errors": "These calculations missed their check against measurements, in every method. On 31 measured rates of molecules in water, ωB97M-V's barriers are 13 kJ/mol (17%) off on average, which is over a hundredfold in rate. It orders 49 of 53 clearly different pairs of molecules' rates rightly, but its differences are about as far off as the measured ones are large. Against 19 etch rates of Si, Ge and their compounds, each taken as one site's barrier, it's 27 kJ/mol (30%) off, and orders only 16 of 21 clear pairs rightly, so it doesn't predict selectivities. Its 22 activation energies are 30 kJ/mol (51%) too low on average. No molecule tested an oxidation, fluoride's attack on Si, or any bond of Si or Ge but Si–O, and nothing tested HfO₂, ZrO₂, a low-k film or any III–V compound but AlN. For bonds of Ge, ωB97M-V rightly makes SiGe slower than Si in TMAH, but with a barrier 40 kJ/mol (46%) too high. That of Ge in H₂O₂ is 57 (83%) too high, which wrongly makes it slower than Si there, though it really etches far faster. In our own tests, three new searches in place of the one, with an earlier and less thorough way of following them up, moved 102 barriers by 4 kJ/mol (6%) on average, 13 of them by over 10, and by at most 26. Converging and vibrating the structures again in a triple-zeta basis on every atom moved 21 smaller cases' barriers by 1.2 kJ/mol (1.4%) on average, and by at most 4. The forces leave out the grid's response. Adding it, on a finer grid, moved 34 structures' free energies by 0.3 kJ/mol on average (0.4% of a typical barrier), and by at most 3.", "separate_reactants": {"about": "The zero of every level is the cluster alone at 1 mol/L, and the etchant together with its waters at 1 mol/L, each in the continuum. That leaves out the coming together of F⁻ and NH₄⁺ from a dilute bath, whose free energy is −6 kJ/mol by ωB97M-V at 1 mol/L, from three waters round each. The etchant's waters are arranged as in a further search, for forms with fewer hydrogen bonds, whose softer vibrations lower the free energy. ", "cluster": {"centre": "Ge2", "centre's_charge": 0.27, "centre's_neighbours": [{"atoms": "Ge2–H6", "group": "H, which leaves", "length_ang": 1.543, "bond_order": 0.97, "charge": -0.09}, {"atoms": "Ge2–Ge1", "group": "GeH₃", "length_ang": 2.433, "bond_order": 1.0, "charge": 0.27, "angle_from_the_leaving_atom": 111}, {"atoms": "Ge2–H7", "group": "H", "length_ang": 1.543, "bond_order": 0.97, "charge": -0.09, "angle_from_the_leaving_atom": 108}, {"atoms": "Ge2–H8", "group": "H", "length_ang": 1.543, "bond_order": 0.97, "charge": -0.09, "angle_from_the_leaving_atom": 108}], "highest_filled_eV": -9.832, "lowest_empty_eV": 1.434}, "etchant_with_its_waters": {"molecules": "F⁻ + NH₄⁺ + 3 H₂O", "highest_filled_eV": -11.274, "imaginary_modes_counted_as_real_per_cm": ["50i", "33i", "23i", "15i"]}}, "mechanism": "direct: no adduct of the new group was found to lie on the path", "lowest_path_found": [{"point": "the reactants' complex", "molecules": "Ge₂H₆ + F⁻ + NH₄⁺ + 3 H₂O", "free_energy_at_25_C_kJ_per_mol": {"ωB97M-V": 40.8, "PBE0-D3(BJ)": 35.6, "r²SCAN-D4": 39.3, "LC-ωPBE-D3(BJ)": 40.8, "ωB97M-V in C-PCM": 48.3}, "energy_without_thermal_terms_by_ωB97M-V_kJ_per_mol": -26.5, "centre": "Ge2", "centre's_charge": 0.27, "centre's_neighbours": [{"atoms": "Ge2–H3", "group": "H, which leaves", "length_ang": 1.538, "bond_order": 0.97, "charge": -0.09}, {"atoms": "Ge2–Ge1", "group": "GeH₃", "length_ang": 2.433, "bond_order": 1.0, "charge": 0.27, "angle_from_the_leaving_atom": 111}, {"atoms": "Ge2–H12", "group": "H", "length_ang": 1.543, "bond_order": 0.97, "charge": -0.08, "angle_from_the_leaving_atom": 108}, {"atoms": "Ge2–H13", "group": "H", "length_ang": 1.543, "bond_order": 0.97, "charge": -0.09, "angle_from_the_leaving_atom": 109}]}, {"point": "saddle 1", "what": "Between the two ends of its descents, Ge2–F4 forms, Ge2–H3 breaks and H16 moves from N5 to H3.", "unstable_mode_per_cm": "638i", "that_mode_mostly_changes": ["N5–H16", "H3–H16"], "free_energy_at_25_C_kJ_per_mol": {"ωB97M-V": 158.4, "PBE0-D3(BJ)": 150.7, "r²SCAN-D4": 142.5, "LC-ωPBE-D3(BJ)": 166.3, "ωB97M-V in C-PCM": 159.2}, "energy_without_thermal_terms_by_ωB97M-V_kJ_per_mol": 102.9, "centre": "Ge2", "centre's_charge": 0.58, "centre's_neighbours": [{"atoms": "Ge2–H3", "group": "H₂, which leaves", "length_ang": 1.957, "bond_order": 0.3, "charge": -0.21}, {"atoms": "Ge2–Ge1", "group": "GeH₃", "length_ang": 2.436, "bond_order": 0.97, "charge": 0.28, "angle_from_the_leaving_atom": 90}, {"atoms": "Ge2–F4", "group": "F", "length_ang": 1.984, "bond_order": 0.36, "charge": -0.62, "hydrogen_bonds_accepted": 2, "angle_from_the_leaving_atom": 175}, {"atoms": "Ge2–H12", "group": "H", "length_ang": 1.535, "bond_order": 0.94, "charge": -0.08, "angle_from_the_leaving_atom": 84}, {"atoms": "Ge2–H13", "group": "H", "length_ang": 1.534, "bond_order": 0.95, "charge": -0.09, "angle_from_the_leaving_atom": 87}], "other_changing_bonds": [{"atoms": "H3–H16", "length_ang": 0.955, "bond_order": 0.51}, {"atoms": "N5–H16", "length_ang": 1.432, "bond_order": 0.33}]}, {"point": "the products' complex", "molecules": "Ge₂H₆OF⁻ + NH₄⁺ + H₂ + 2 H₂O", "free_energy_at_25_C_kJ_per_mol": {"ωB97M-V": 56.5, "PBE0-D3(BJ)": 65.0, "r²SCAN-D4": 54.1, "LC-ωPBE-D3(BJ)": 63.6, "ωB97M-V in C-PCM": 48.7}, "energy_without_thermal_terms_by_ωB97M-V_kJ_per_mol": 9.0, "centre": "Ge2", "centre's_charge": 0.69, "centre's_neighbours": [{"atoms": "Ge2–H3", "group": "H₂, which leaves", "length_ang": 4.031, "bond_order": 0, "charge": 0.01}, {"atoms": "Ge2–Ge1", "group": "GeH₃", "length_ang": 2.431, "bond_order": 0.96, "charge": 0.23}, {"atoms": "Ge2–F4", "group": "F", "length_ang": 2.279, "bond_order": 0.21, "charge": -0.72, "hydrogen_bonds_accepted": 1}, {"atoms": "Ge2–O6", "group": "OH", "length_ang": 1.929, "bond_order": 0.57, "charge": -0.89, "hydrogen_bonds_accepted": 1}, {"atoms": "Ge2–H12", "group": "H", "length_ang": 1.534, "bond_order": 0.94, "charge": -0.11}, {"atoms": "Ge2–H13", "group": "H", "length_ang": 1.538, "bond_order": 0.93, "charge": -0.1}]}], "barrier": {"at_25_C_kJ_per_mol": {"ωB97M-V": 158.4, "PBE0-D3(BJ)": 150.7, "r²SCAN-D4": 142.5, "LC-ωPBE-D3(BJ)": 166.3, "ωB97M-V in C-PCM": 159.2}, "range_over_the_methods_kJ_per_mol": 23.8, "that_range_as_percent_of_ωB97M-V's_barrier": 15, "by_ωB97M-V_it_runs": "from the separate reactants to saddle 1", "its_parts_by_ωB97M-V_kJ_per_mol": {"energy_in_a_vacuum": 51.6, "the_continuum": 51.3, "zero_point_energy": 0.5, "thermal_enthalpy": -2.6, "minus_T_times_entropy": 57.7}, "the_same_rise_by_the_structures'_B3LYP-D4_kJ_per_mol": 159.4}, "rates": [{"celsius": 25, "barrier_by_ωB97M-V_kJ_per_mol": 158.4, "log10_of_the_rate_per_second_with_1_mol_per_L_of_etchant_with_its_parts_together": {"ωB97M-V": -15.0, "PBE0-D3(BJ)": -13.6, "r²SCAN-D4": -12.2, "LC-ωPBE-D3(BJ)": -16.3, "ωB97M-V in C-PCM": -15.1}}, {"celsius": 80, "barrier_by_ωB97M-V_kJ_per_mol": 168.7, "log10_of_the_rate_per_second_with_1_mol_per_L_of_etchant_with_its_parts_together": {"ωB97M-V": -12.1, "PBE0-D3(BJ)": -10.9, "r²SCAN-D4": -9.7, "LC-ωPBE-D3(BJ)": -13.2, "ωB97M-V in C-PCM": -12.2}}], "net_reaction": {"about": "That bond's reaction with the neutral reagent, between separate molecules in the continuum with no explicit water, each at 1 mol/L but for water, which is pure. Against eight measured equilibria, ωB97M-V's net reactions are 28 kJ/mol (109%) too favourable for the four in which HF replaces a borate's OH, and 6 (47%) off on average for the rest. Against the NBS tables (Wagman et al., J. Phys. Chem. Ref. Data 11, Suppl. 2, 1982), ωB97M-V in SMD hydrates a lone HF 14 kJ/mol (43%) too weakly, and a water 4 kJ/mol (16%) too strongly, which by itself makes the side with HF too high.", "smiles": "F + [GeH3][GeH3] >> [F][GeH2][GeH3] + [H][H]", "free_energy_at_25_C_kJ_per_mol": {"ωB97M-V": -30.1, "PBE0-D3(BJ)": -21.7, "r²SCAN-D4": -34.0, "LC-ωPBE-D3(BJ)": -25.3, "CCSD(T)": -22.3, "ωB97M-V in C-PCM": -27.6}, "energy_without_thermal_terms_by_ωB97M-V_kJ_per_mol": -24.3}, "starts_in_the_search": 11390, "series": ["Ge–H, with H or GeH₃ on the centre, in which what changes is the number of GeH₃ groups on the centre", "Ge(GeH₃)–H, with H or OH on the centre, in which what changes is the number of OH groups on the centre", "Ge(GeH₃)–H, with H or F on the centre, in which what changes is the number of F groups on the centre", "GeH₂(GeH₃)–H with each etchant"], "structures_ang": {"the separate cluster": ["Ge -0.333 -0.964 0.664", "Ge 0.333 0.964 -0.664", "H 0.904 -1.778 1.098", "H -1.261 -1.890 -0.148", "H -1.086 -0.516 1.933", "H -0.903 1.782 -1.091", "H 1.267 1.886 0.146", "H 1.079 0.516 -1.937"], "the reactants' complex": ["Ge 0.680 2.838 -0.870", "Ge 0.996 0.630 -1.841", "H 1.140 -0.440 -0.746", "F -0.149 -0.714 2.268", "N -0.168 -2.717 0.599", "O -2.022 0.425 0.877", "O -2.165 -1.505 -1.056", "O 2.103 0.604 2.259", "H 0.763 3.930 -1.956", "H -0.698 2.954 -0.183", "H 1.765 3.124 0.190", "H 2.274 0.610 -2.707", "H -0.198 0.255 -2.744", "H -0.456 -3.600 1.031", "H -0.876 -2.421 -0.110", "H -0.103 -1.941 1.332", "H 0.739 -2.848 0.142", "H -1.674 1.266 0.543", "H -1.289 0.044 1.440", "H -1.755 -1.160 -1.863", "H -2.159 -0.740 -0.424", "H 2.020 1.287 1.578", "H 1.234 0.119 2.243"], "saddle 1": ["Ge -0.573 -1.138 0.539", "Ge 0.709 0.847 1.131", "H 1.737 -0.211 2.417", "F -0.298 2.051 -0.081", "N 3.186 -1.879 1.518", "O -2.653 0.489 -2.942", "O -0.023 1.550 -2.777", "O -2.928 1.543 -0.405", "H -1.961 -1.059 1.204", "H 0.145 -2.411 1.021", "H -0.754 -1.200 -0.988", "H 0.354 1.696 2.359", "H 2.042 1.156 0.435", "H 2.979 -2.782 1.954", "H 4.166 -1.649 1.705", "H 2.316 -0.867 2.037", "H 3.066 -1.978 0.507", "H -2.829 0.803 -2.021", "H -2.609 -0.477 -2.869", "H -0.903 1.147 -2.939", "H -0.044 1.755 -1.819", "H -1.981 1.757 -0.232", "H -3.143 0.857 0.247"], "the products' complex": ["Ge -0.048 -1.008 1.462", "Ge 1.453 0.268 0.038", "H 2.454 0.863 3.897", "F 1.644 -1.758 -0.988", "N -0.580 -1.812 -2.317", "O 1.198 2.042 0.751", "O -1.438 2.317 0.308", "O -2.166 0.437 -1.566", "H 0.720 -2.145 2.171", "H -0.692 -0.120 2.551", "H -1.184 -1.651 0.642", "H 1.026 0.688 -1.374", "H 2.967 0.115 0.266", "H -0.413 -1.791 -3.328", "H -1.119 -2.654 -2.094", "H 0.356 -1.827 -1.788", "H -1.132 -0.970 -2.041", "H 1.412 2.067 1.696", "H 2.223 0.502 3.267", "H -1.896 2.110 1.136", "H -0.466 2.264 0.533", "H -1.871 1.103 -0.893", "H -2.449 0.963 -2.329"]}, "run_times": ["search by a learned potential (OrbMol-v2) plus a model of solvation, 2 runs (15 to 23 atoms): 397 to 1,300 s each on 16 vCPUs (AMD EPYC).", "convergence of saddles, with the descents to their ends, by B3LYP-D4 in C-PCM water, in PySCF, 3 runs (23 atoms): 435 to 1,090 s each on 8 vCPUs (AMD EPYC).", "relaxation of the lowest candidates by B3LYP-D4 in C-PCM water, in PySCF, 2 runs (23 atoms): 309 to 543 s each on 8 vCPUs (AMD EPYC, Intel Xeon).", "vibrations by B3LYP-D4 in C-PCM water, in PySCF, 3 runs (23 atoms): 548 to 579 s each on 16 vCPUs (AMD EPYC, Intel Xeon).", "def2-TZVPD single points in PySCF, in four functionals in SMD water, and in ωB97M-V also in C-PCM and a vacuum, 10 runs (2 to 23 atoms): 5 to 664 s each on 4 vCPUs (AMD EPYC).", "search by a learned potential (OrbMol-v2) plus a model of solvation, 4 runs (2 to 8 atoms): 11 to 151 s each on 4 vCPUs (AMD EPYC).", "relaxation of the lowest candidates by B3LYP-D4 in C-PCM water, in PySCF, 5 runs (2 to 15 atoms): 12 to 152 s each on 4 vCPUs (AMD EPYC).", "vibrations by B3LYP-D4 in C-PCM water, in PySCF, 5 runs (2 to 15 atoms): 4 to 250 s each on 4 vCPUs (AMD EPYC)."]}